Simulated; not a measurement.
{"formula": "FeNi5Pd12", "space_group": "Cmmm", "property": "relaxed structure and formation energy", "method": {"name": "r²SCAN", "program": "dft", "known_error": "On magnetic metals in our tests, it missed measured formation enthalpies by 0.08 eV per atom and volumes by 2% on average. Its competing phases and elements may have used any of our builds. Put on one zero, their energies agreed within 0.13 meV per atom in nine of ten, but about one magnetic run in fifty ended in another state."}, "notes": ["A learned potential took the relaxation's first steps, and DFT finished it. No distortion of lower symmetry was looked for, except any that an order of spins or orbitals brings, so the crystal may be unstable against one.", "The hull is built from a list of measured and predicted phases of these elements, in the same method. Most of those were relaxed by a learned potential and then loosely by DFT, which in a few left the potential's cell as it was.", "In our tests the cohesive energies of 22 transition metals missed by 0.4 eV per atom on average, and a compound carries its elements' errors in proportion.", "The states at the Fermi level are averaged over about 0.1 eV.", "A label such as Ni1 counts that element's sites, in the structure's order.", "The formation energy is relative to ferromagnetic bcc Fe, ferromagnetic fcc Ni and fcc Pd (ferromagnetic in r²SCAN, unlike the real metal; the moments lower that metal by about 10 meV per Pd atom).", "Our list of phases has no other structure of this formula, so none was compared.", "r²SCAN puts the magnetic metals Cr, Fe and Co too low in energy beside many of their compounds, so one that has been made can seem unstable, most of all where that element is among its competing phases. In our tests, the formation energies of CoSb, Co₂P, Zr₂Co, HfCo₂, FeGe, FeSi and Cr₃Si lay about 0.1 to 0.2 eV per atom above measured ones, but those of Pt's alloys with Cr or Fe (CrPt₃, FePt, FePt₃ and Fe₃Pt) lay about as far below.", "r²SCAN can give a metal moments that are too large, or that the real one lacks, and can choose the wrong order."], "structure": {"cell": {"a": 10.936, "b": 11.625, "c": 3.877}, "sites": [["Fe", "2a", 0, 0, 0], ["Ni", "2c", 0.5, 0, 0.5], ["Ni", "4i", 0, 0.3322, 0], ["Ni", "4j", 0, 0.1654, 0.5], ["Pd", "4g", 0.3457, 0, 0], ["Pd", "4h", 0.1588, 0, 0.5], ["Pd", "8p", 0.1572, 0.1664, 0], ["Pd", "8q", 0.1558, 0.333, 0.5]], "relaxed_in": "r²SCAN", "before_relaxation": {"source": "a calculated one from the Alexandria database", "space_group": "Cmmm", "cell": {"a": 11.132, "b": 11.719, "c": 3.9}, "sites": [["Fe", "2a", 0, 0, 0], ["Ni", "2c", 0.5, 0, 0.5], ["Ni", "4i", 0, 0.3326, 0], ["Ni", "4j", 0, 0.1647, 0.5], ["Pd", "4g", 0.3445, 0, 0], ["Pd", "4h", 0.1592, 0, 0.5], ["Pd", "8p", 0.1576, 0.1663, 0], ["Pd", "8q", 0.1568, 0.3328, 0.5]]}}, "values": {"formation_energy_eV_per_atom": -0.059, "energy_above_hull_meV_per_atom": 2, "cohesive_energy_eV_per_atom": 4.34, "band_gap_eV": 0.0, "states_at_fermi_level_per_eV_per_atom": 0.72, "unenhanced_sommerfeld_coefficient_mJ_per_K2_per_mol_of_atoms": 1.71, "density_g_per_cm3": 10.96, "volume_Å3_per_atom": 13.69, "magnetic_order": "ferromagnetic", "kind_of_order_is_decided_in_this_method": true, "net_moment_μB_per_formula_unit": 11.99, "dimensions_of_bonding": 3, "is_polar": false, "nearest_neighbours_Å": {"Ni–Pd": 2.57, "Fe–Pd": 2.59}, "neighbours": {"Fe": "8 Pd (4 at 2.59 and 4 at 2.60 Å) and 4 Ni at 2.73 Å [cuboctahedron]", "Ni1 and Ni2": "8 Pd at 2.57 to 2.58 Å and 4 Ni at 2.74 to 2.75 Å [cuboctahedron]", "Ni3": "8 Pd at 2.59 Å, 2 Fe at 2.73 Å and 2 Ni at 2.74 Å [cuboctahedron]", "Pd1 and Pd4": "4 Ni at 2.57 to 2.59 Å and 8 Pd at 2.74 to 2.83 Å [cuboctahedron]", "Pd2": "2 Ni at 2.59 Å, 2 Fe at 2.60 Å and 8 Pd (4 at 2.74, 2 at 2.81 and 2 at 2.82 Å) [cuboctahedron]", "Pd3": "3 Ni (1 at 2.58 and 2 at 2.59 Å), 1 Fe at 2.59 Å and 8 Pd at 2.74 to 2.83 Å [cuboctahedron]"}, "shortest_distances_of_other_pairs_Å": {"Fe–Fe": 3.88}, "lowest_mixture_of_other_formulas": [{"formula": "FeNi2Pd6", "space_group": "Fmmm", "share_of_atoms": 0.5, "formation_energy_eV_per_atom": -0.102, "structure_is_from": "OQMD"}, {"formula": "NiPd3", "space_group": "P4/mmm", "share_of_atoms": 0.444, "formation_energy_eV_per_atom": -0.023, "structure_is_by_analogy": true}, {"formula": "Ni", "share_of_atoms": 0.056}], "energy_above_that_mixture_meV_per_atom": 2}, "notes_on_the_results": {"notes": ["The relaxed crystal is itself among the listed phases, one from Alexandria."]}, "run_times": {"relaxation_and_ground_state": ["The learned potential PET-OMat, first guess at the structure, which DFT may not use (18 atoms): 9 s on 4 vCPUs (AMD EPYC).", "r²SCAN single point, 2 runs (18 atoms): 18 s (150 k-points, light settings) and 26 s (40 k-points, spin-polarised) on 4 vCPUs (AMD EPYC).", "r²SCAN single point, 15 runs (spin-polarised): from 9 s (18 atoms, 150 k-points, light settings) to 2.6 min (36 atoms, 264 k-points) on 16 vCPUs, summing to 15 min.", "r²SCAN relaxation, 5 runs (spin-polarised): from 32 s (36 atoms, 90 k-points, 4 steps) to 3.4 min (36 atoms, 288 k-points, 5 steps) on 16 vCPUs, summing to 8.8 min.", "r²SCAN single point with band energies (18 atoms, 900 k-points, bands at 166 k-points, spin-polarised): 61 s on 16 vCPUs (AMD EPYC).", "Together these used 6.7 vCPU-hours."]}}